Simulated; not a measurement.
{"step": "C2H4* → 2 CH2*", "face": "CoAl(110)", "about": "Part of a network of reactions for the thermal atomic layer deposition of CoAl on itself. The slab was cut from the crystal at rev-vdW-DF2's lattice (a = 2.839 Å), and is 6.2 Å thick, with its lowest 50% of atoms held and Al and Co outermost. It's the face that NiAl and RhAl have lowest in rev-vdW-DF2, and its surface energy is 5% above that of CoAl's own lowest, (210), at the middle of the film's range of chemical potentials. In rev-vdW-DF2's tests of this slab with Cl, CO and an adatom, a finer k-mesh than the energies' moved an energy of adsorption by up to 0.02 eV (0.8%), a wider cell (where the site was the same) by 0.006 eV (0.3%), and more held layers by 0.04 eV (1.9%), where the percentages are of those energies' mean size. The clean slab has no moment in rev-vdW-DF2, but r²SCAN+rVV10 has a magnetic state that is 41 meV an atom lower, which isn't used.", "method": "Plane-wave PAW DFT in our DFT code. rev-vdW-DF2 made the structures and vibrations, from starts that learned potentials proposed, and r²SCAN+rVV10, optB88-vdW and RPBE are single points on those structures. optB88-vdW is close kin to rev-vdW-DF2, so their agreement shows little, and RPBE has no dispersion, so it binds large fragments too weakly. A star marks what is adsorbed. Each fragment is alone in its cell on a clean face, where a film that grows is crowded and rough. Energies are electronic, with no zero-point energy unless they say so. The slab is Al32Co32, with its lowest 32 atoms held, in a cell of 0.91 nm² by 22.5 Å, with a dipole correction. Its k-mesh is 2×2 shifted for structures and 3×3 shifted for energies, which are extrapolated from a Gaussian smearing of 0.2 eV. Each energy had a search for lower electronic states. rev-vdW-DF2's also tested for a magnet, and the other methods have spin only where it found one. Wavenumbers are with the slab held still, so by the reduced mass the stretch of a bond to one of its atoms is too low, by up to about half where that atom is much the lighter. Reactants and products are each at their lowest found, and apart, from runs that aren't among those timed here. Free molecules and solids were relaxed in rev-vdW-DF2 too, in cells and meshes of their own, and each method has one cutoff for them and the slab. Atoms count as bonded within 1.22 times the sum of their covalent radii plus 0.1 Å, and hollows of different stacking aren't told apart.", "search": "The learned potential PET-MAD began 18 scans and 40 guesses with the bonds half made, and refined the lowest, which it also tried at 24 other places. Another learned potential climbed from 32 copies of the lowest tops. DFT tried 3 of the lowest paths, and a lower one may exist. Moves between sites and conformers are taken to be faster than the step. One calculator jumped between all these structures, which is the likely cause of any warning on its trajectory's energy.", "known_errors": ["Against 15 barriers of small molecules on Ru, Rh, Ir and NiAl, derived from measurements (three are those of functionals that match molecular beams, one of them RPBE), the mean absolute error was 0.41 eV (46% of the mean size) in rev-vdW-DF2, 0.50 (55%) in r²SCAN+rVV10, 0.35 (39%) in optB88-vdW and 0.16 (18%) in RPBE. On average rev-vdW-DF2 put the 7 from the gas 0.56 eV (77%) too low, the 5 splittings on the surface 0.29 eV (31%) too low and the 3 recombinations 0.28 eV (22%) too high. In rev-vdW-DF2, 29 differences between them of over 0.2 eV (0.87 on average) were 58% off, and 86% had the right sign. So rev-vdW-DF2 missed our pass mark (0.2 eV and 25%, with differences under 50% off and 85% right in sign). RPBE met it. Trends between faces are barely tested. No measured case had a halogen, a precursor or a large ligand, or was on Mo or a silicide.", "A random 162 steps were searched again on PET-MAD alone, about three times as hard and from another seed. In rev-vdW-DF2 its top was over 0.1 eV lower (about 14% of a typical barrier) in 24, and that much higher in 11. Only 10 of the lower ones were converged saddles that lead to the products, and those were at most 0.5 eV lower.", "As a test of the program alone, VASP made r²SCAN+rVV10 single points on the same structures for 1099 steps of smaller fragments without spin. Its barriers differed from our DFT code's by a mean 0.004 eV (0.6% of their mean size), and by at most 0.03."], "outcome": "The top is a saddle that was converged on DFT's forces, with a negative curvature along its mode. DFT relaxations from its two sides gave the structures before and after it. Those could stop at 0.05 eV/Å, so either may be a shelf and no true minimum.", "top_above_the_reactants_eV": {"rev-vdW-DF2": 1.26, "r²SCAN+rVV10": 1.37, "optB88-vdW": 1.26, "RPBE": 1.2, "range": "0.17 eV, 13% of their mean size (0.11 eV without RPBE)"}, "top_above_the_free_molecule_eV": {"rev-vdW-DF2": -0.13, "r²SCAN+rVV10": -0.31, "optB88-vdW": 0.02, "RPBE": 0.59, "range": "0.90 eV, 343% of their mean size (0.33 eV without RPBE)", "signs": "differ, but only by RPBE's"}, "reaction_energy_eV": {"rev-vdW-DF2": 0.62, "r²SCAN+rVV10": 0.45, "optB88-vdW": 0.73, "RPBE": 0.71, "range": "0.28 eV, 45% of their mean size (0.28 eV without RPBE)", "signs": "agree"}, "rates": {"about": "By transition-state theory, at kT/h over the highest in free energy of the top and the two sides, with no tunnelling, diffusion or count of equivalent paths. Where two fragments meet, a constant is per site, and is to be multiplied by both coverages. The adsorbate's atoms vibrate harmonically on a rigid slab, with imaginary modes and those under 50 cm⁻¹ raised to that, which understates the entropy of what is loosely bound.", "°C": [200, 300, 400], "forward": {"rev-vdW-DF2_zero_point_change_to_the_top_eV": -0.08, "rev-vdW-DF2_prefactor_over_the_top_at_300_°C_per_s": "1.2e+13", "log10_rate_constant_per_s": {"rev-vdW-DF2": [0.4, 2.7, 4.3], "r²SCAN+rVV10": [-0.8, 1.7, 3.5], "optB88-vdW": [0.4, 2.7, 4.3], "RPBE": [1.1, 3.3, 4.8], "range": [1.9, 1.6, 1.3], "range_without_RPBE": [1.2, 1.0, 0.8]}}, "backward": {"rev-vdW-DF2_zero_point_change_to_the_top_eV": 0.14, "rev-vdW-DF2_prefactor_over_the_top_at_300_°C_per_s": "1.5e+12", "log10_rate_constant_per_s": {"rev-vdW-DF2": [3.8, 5.2, 6.3], "r²SCAN+rVV10": [0.9, 2.8, 4.2], "optB88-vdW": [5.1, 6.3, 7.1], "RPBE": [5.5, 6.6, 7.4], "range": [4.6, 3.8, 3.2], "range_without_RPBE": [4.2, 3.5, 2.9]}}, "from_the_gas": {"about": "Of an ideal gas that is trapped at every collision, and then either leaves or takes this step, on 15 sites a nm².", "collisions_per_site_and_s_at_10_Pa": [15000.0, 14000.0, 13000.0], "log10_chance_per_collision": {"rev-vdW-DF2": [-2.0, -2.3, -2.4], "r²SCAN+rVV10": [-0.3, -0.8, -1.1], "optB88-vdW": [-3.6, -3.6, -3.5], "RPBE": [-9.7, -8.6, -7.8], "range": [9.4, 7.8, 6.7], "range_without_RPBE": [3.3, 2.8, 2.4]}}}, "in_rev-vdW-DF2": {"apart": {"C2H4*": "C to 1 Co; C to 1 Al and 2 Co; H to 1 Co", "CH2*": "C to 2 Al and 2 Co; H to 1 Co"}, "along_the_path": {"before": {"eV_against_the_top_on_the_structures_mesh": -1.23, "parting_C1–C4_Å": 1.46, "bonded": "C to 1 Al and 2 Co; H to 1 Co; C to 1 Co"}, "top": {"eV_against_the_top_on_the_structures_mesh": 0.0, "parting_C1–C4_Å": 1.98, "bonded": "C to 1 Al and 2 Co (×2)"}, "after": {"eV_against_the_top_on_the_structures_mesh": -0.6, "parting_C1–C4_Å": 2.84, "bonded": "C to 1 Al and 2 Co (×2)"}}, "at_the_top": {"bonds_to_the_slab_Å": {"C1–Co(s)": [1.94, 2.34], "C1–Al(s)": [2.25], "C4–Co(s)": [1.94, 2.36], "C4–Al(s)": [2.25]}, "own_bonds_Å": {"C1–H2": 1.11, "C1–H3": 1.1, "C4–H5": 1.1, "C4–H6": 1.11}, "bader_charge_e": -1.06, "bader_charges_e": {"C1": -0.57, "H2": -0.01, "H3": 0.05, "C4": -0.57, "H5": 0.05, "H6": -0.01}, "work_function_eV": {"clean": 5.0, "with_it": 4.52}, "d_band_centre_of_the_bonded_atoms_when_clean_eV": -0.72, "moment_of_the_cell_μB": 0.78, "largest_move_of_a_slab_atom_Å": 0.2, "wavenumbers_cm-1": "477i 140 199 213 512 529 616 630 719 825 924 933 1383 1398 2810 2820 3003 3007", "structure_Å": "C1 0.00 0.00 1.45; H2 -0.77 0.62 1.97; H3 0.78 -0.16 2.20; C4 -1.14 -1.61 1.46; H5 -0.73 -2.30 2.21; H6 -1.98 -1.09 1.97; Al(s) -1.06 1.27 -0.07; Co(s) -0.12 -1.13 -0.12; Co(s) 1.37 1.08 -0.10; Al(s) -2.69 -1.05 -0.07; Co(s) -1.72 -3.28 -0.10"}}, "notes": ["No barrier was sought between the gas and its adsorbed state."], "doubts": ["Some of these results are doubtful; see the notes after them."], "notes_on_the_results": {"doubts": ["The top has a moment, but r²SCAN+rVV10 would make the whole slab a magnet. So that method ran without spin, and its energy includes rev-vdW-DF2's change with spin, of -0.00 eV.", "The top had the program's warning on its electronic state: unconfirmed state."]}, "run_times": ["a search for a fragment's poses with the learned potential PET-MAD (70 atoms): 166 s on 16 vCPUs (AMD EPYC).", "a search for a step's saddles with the learned potential PET-MAD (70 atoms): 821 s on 16 vCPUs (AMD EPYC).", "rev-vdW-DF2 search for a saddle and its ends in our DFT code, with the learned potential PET-MAD choosing the steps (70 atoms): 799 s on 16 vCPUs (AMD EPYC).", "rev-vdW-DF2 relaxation of a slab in our DFT code (64 atoms): 17 s on 16 vCPUs (AMD EPYC).", "rev-vdW-DF2 single point on a slab in our DFT code, with a search for lower electronic states, 4 runs (64 to 70 atoms): 11 to 614 s each on 16 vCPUs (AMD EPYC).", "r²SCAN+rVV10 single point on a slab in our DFT code, with a search for lower electronic states, 2 runs (64 to 70 atoms): 62 to 109 s each on 16 vCPUs (AMD EPYC).", "optB88-vdW single point on a slab in our DFT code, with a search for lower electronic states, 2 runs (64 to 70 atoms): 23 to 698 s each on 16 vCPUs (AMD EPYC).", "RPBE single point on a slab in our DFT code, with a search for lower electronic states, 2 runs (64 to 70 atoms): 15 to 510 s each on 16 vCPUs (AMD EPYC).", "searches for saddles and their ends with a learned potential, and not DFT (70 atoms): 22 s on one shared H100.", "rev-vdW-DF2 force constants of an adsorbate by finite differences in our DFT code (70 atoms): 430 s on 16 vCPUs (AMD EPYC)."]}